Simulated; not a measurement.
{"title": "A matched pair for the selective deposition of Ru: RuCp₂, with BuSH as the inhibitor, on TiN(100) and on Si₃N₄", "precursor": "RuCp₂ [bis(cyclopentadienyl)ruthenium]", "inhibitor": "BuSH [butanethiol]", "co-reactant": "H₂ [hydrogen]", "series": ["Selective deposition: each precursor, after BuSH [butanethiol], on two surfaces. The first is bare TiN(100), and the second is amorphous Si₃N₄ with 4.3 NH₂ and 4.3 NH per nm²", "Selective deposition: RuCp₂ [bis(cyclopentadienyl)ruthenium], after each inhibitor, on two surfaces. The first is bare TiN(100), and the second is amorphous Si₃N₄ with 4.3 NH₂ and 4.3 NH per nm²"], "method": "Plane-wave PAW DFT, on periodic slabs. Learned potentials quenched any glass and proposed the poses and paths, and r²SCAN+rVV10 refined the lowest, so it gives the structures, bond lengths and charges. The other functionals' energies are single points on those structures, with hybrids only where the slab has a gap. A lower pose or path may exist, and only a few sorts of first reaction were searched. On a layer those were up to three sorts at what is left of the surface, and one attack on the inhibitor.", "known_errors": "Such calculations failed our test of whether they predict a measured selectivity. A kinetic rule, which we fixed beforehand, turned their energies into a call of growth on one surface, on the other, or with no selectivity. It was right for 22 of 50 published cases (44%), where always saying “no selectivity” is right for 25. Of the 25 selective cases it got 6 and had 3 backwards, and it called 9 of the other 25 selective. Where all the functionals agreed it was right for 19 of 38. On 24 further cases it got 11, as does that same guess. This tests the slabs, the energies and that rule together, and says nothing of any one energy's accuracy. The simpler comparisons of rates that are given here weren't tested themselves, and neither they nor the methods' agreement should be read as a forecast of whether or where a film grows. Each surface is one small, ideal patch, which is taken to stay as it is. A rate is that of the most reactive site that was found, however scarce, so a face with few such sites can seem as reactive as one with many. Steps, grain boundaries, dirt, later reactions, the precursor's decomposition in the gas and the growth of nuclei are left out, so a ratio of first steps' rates isn't a film's selectivity. This method's transition states missed our check against measurements: r²SCAN+rVV10 put 18 of 19, mostly of small molecules on silicon and metals, lower against the gas than experiments do, and was off by 0.38 eV on average (76% of their mean size, or 3.7 decades in a rate at 250 °C), and rev-vdW-DF2 by 0.30 eV (59%). A second check judged r²SCAN+rVV10's mean errors by pass marks that we fixed beforehand. Its measurements are mostly of small molecules, and its desorptions mostly of weakly bound ones, near 200 K. The 55 free-energy barriers to desorption from metals were 22% off, mostly too high, which passes, but is no better than guessing one value for all (rev-vdW-DF2 was 30% off, mostly too low, and misses). Without Au and Ag r²SCAN+rVV10's error is 32%, which would miss. The 31 on bare oxides and graphite were 18% off, which passes (rev-vdW-DF2 was 29% off, and misses). The 20 prefactors of desorption were 1.5 decades off, mostly too high, which only just passes, but is no better than guessing one value for all. The 16 free-energy barriers to a first reaction on metals were 26% off, mostly too low, which misses (rev-vdW-DF2 was 26% off, mostly too low, and misses). The 14 free-energy barriers to a layer's decomposition on metals were 51% off, mostly too high, which misses, and is no better than guessing one value for all (rev-vdW-DF2 was 50% off, and misses). The worst was four times too high, in a perfect layer that left its fragments no free site, and 3 more layers gave no value. The 10 chances that a precursor reacts at a collision were 4.2 decades off, too high in 8, which misses, and is no better than guessing one value for all (rev-vdW-DF2 was 4.0 decades off, too high in 8, and misses). About half of those references are our estimates from the dose that saturates a face, whereas the calculation is for its best site. The 12 chances that H₂ or CH₄ reacts at a collision with a metal were 1.6 decades off, too high in 12, which passes (rev-vdW-DF2 was 1.0 decades off, too high in 10, and passes). The 43 full layers' densities were 27% off, which misses. On metals the outcome was right for 42 of 43 molecules that react on heating, and 18 of 27 that leave whole, which misses. Another 5 of its slowest cases hadn't ended. No rate was checked for a precursor of Mo, Ru or Hf, on a native oxide, or for any precursor on a layer. The Si₃N₄ slab isn't in its lowest form. The values here count from the slab as it was prepared, unless they say otherwise.", "definitions": "Energies are electronic ones, in eV, with no zero-point term. A binding energy, a top and a reaction energy count from the surface and the molecule apart, and are negative where they lie lower. A reaction's top is its highest saddle, or what stands in for one, and its products may lie higher still. Its barrier is that top above the whole molecule's bound state, as it's given. No barrier was searched between that state and the gas or a path's start, so the desorption barrier is taken as the binding's size. A reaction's values are those of the site where its path was followed, and its product may lie lower at another. A table of the fastest reaction's rates takes each method's own fastest at each temperature. But on a layer each reaction's way in from the gas was followed too, and gives the top where it's the harder step. A layer's loss counts from the intact layer, with any co-reactant apart. It's that of one of the better-held molecules, so a weaker one may go sooner, and the last ones later. A method that has no value for it is given r²SCAN+rVV10's in the fates. Those and the uptakes are a freshly dosed layer's, before any co-reactant. A star marks what is bound to the surface, and ·H a molecule or ligand that has taken up a hydrogen.", "rates": {"about": "Rates are by transition-state theory, from each named method's energies on r²SCAN+rVV10's structures, with a value for each temperature. The spread is the range of the methods' logarithms. rev-vdW-DF2 and optB88-vdW are close kin, so their agreement shows little. Gases are ideal, with their translation, rigid rotation, symmetry number and spin. Calculated vibrations are r²SCAN+rVV10's harmonic ones, of the whole molecule and of the surface's light atoms that it engages. A small imaginary one counts as real, and any under 50 cm⁻¹ is raised to that. Estimated vibrations come from a rule of ours, which turns a gas's rigid motions into soft vibrations and is fitted to calculated ones, so their prefactors are only typical ones. On 919 calculated states, most of them outside that fit, it misses the free energy's thermal part by 12% on average (about 13-fold in a rate at 280 °C), and by far more with bulky ligands, so it's shifted to match a like calculated state where there is one. For a bulky precursor that is bonded or reacting on an insulator's layer, that shift instead comes from fits of ours to how tightly its structure is held, made on about 4,000 calculated states. With each face left out in turn, they miss those states' thermal part by 5% on average (about threefold in a rate at 250 °C). They're less sure in the most crowded states, and at a top that is no saddle. On a conductor's layer the same fits are used, and are less sure, since they were made on insulators. They're corrected there by half of their mean miss on the clean face, for that precursor or else for others. Every site is taken to cover 0.2 nm², to match the calculated one, to ignore its neighbours and to trap each molecule that strikes it while it's empty. Desorption follows from that by detailed balance. “At once” marks a constant over kT/h, about 10¹³ s⁻¹, where this theory fails and no spread is given. A reaction's rate is how fast an unreacted site is converted for good, if that were its only reaction. A product can fall back until its by-product leaves, or until a further step uses it up, which is assumed to take a second. Only the time that a site spends unreacted is counted, so a rate can exceed that step's. A layer's group that leaves as a molecule counts as lost only once it's in the gas. An H atom that splits off an arriving molecule on a metal is assumed not to return. The rate includes the wait for a molecule, so it can't exceed the collisions, and methods that all reach that limit may still differ on the barrier. Tunnelling, other conformers and a weakly bound molecule's free gliding are left out, so the spread isn't the whole error. These are single steps on an ideal face, and not rates of growth.", "celsius": [150, 250, 350], "pressures_Pa": {"precursor": 10, "inhibitor": 100, "co-reactant": 100}}, "surfaces": {"TiN(100)": {"is": "bare TiN(100)", "work_function_eV": {"r²SCAN+rVV10": 2.79}}, "Si₃N₄": {"is": "amorphous Si₃N₄ with 4.3 NH₂ and 4.3 NH per nm²", "note": "This is one patch of 1.2 nm² of one glass, whose sites differ from each other and from other patches'. Its top has tetrahedra that share an edge, which may be unusually reactive.", "slab's_band_edges_from_the_vacuum_eV": {"r²SCAN+rVV10": {"highest_filled": -4.53, "lowest_empty": -0.76}, "HSE06-D3(BJ)": {"highest_filled": -5.15, "lowest_empty": -0.75}}}}, "precursor_on_the_clean_surfaces": {"Si₃N₄": {"cell": "1.16 nm², 105 atoms before the gas, 1×1 k-points and 510 eV", "whole_molecule": {"held_by": "no bond or hydrogen bond, going by distances", "shortest_distances_Å": {"its Ru to the face's H": 2.95}, "bader_charge_of_the_bound_molecule_e": 0.0, "binding_energy_eV": {"r²SCAN+rVV10": -0.82, "rev-vdW-DF2": -0.7, "optB88-vdW": -0.9, "HSE06-D3(BJ)": -0.89, "ωB97M-V": -0.9, "spread": "0.20 eV (24%)"}, "vibrations": "calculated", "desorption": {"log10_prefactor_per_second_at_250_C": 16.5, "log10_rate_constant_per_second": {"r²SCAN+rVV10": [8.2, 9.8, 10.9], "rev-vdW-DF2": [9.6, 10.9, 11.8], "optB88-vdW": [7.2, 9.0, 10.2], "HSE06-D3(BJ)": [7.3, 9.1, 10.2], "ωB97M-V": [7.2, 9.0, 10.2], "spread": [2.4, 1.9, 1.6]}}}, "fastest_reaction_by_r²SCAN+rVV10_at_250_C": {"equation": "N–H* + RuCp₂ → N–Ru(C₅H₅)* + CpH", "sort": "exchange of its C₅H₅ with the face's N–H", "lengths_at_its_top_Å": {"N–H, parting": 1.48, "H–C, forming": 1.27, "Ru–N, forming": 2.16}, "reaction_energy_with_the_by_product_in_the_gas_eV": {"r²SCAN+rVV10": 1.96, "rev-vdW-DF2": 1.85, "optB88-vdW": 1.65, "HSE06-D3(BJ)": 1.93, "ωB97M-V": 2.05, "spread": "0.40 eV (20%)"}, "desorption_barrier_of_the_by_product_eV": {"r²SCAN+rVV10": 0.98, "rev-vdW-DF2": 0.87, "optB88-vdW": 0.92, "HSE06-D3(BJ)": 0.82, "ωB97M-V": 0.84, "spread": "0.16 eV (16%)"}, "vibrations": "calculated", "log10_prefactor_per_second_at_250_C": 12.0}}}, "inhibitor_on_the_clean_surfaces": {"TiN(100)": {"cell": "1.16 nm², 104 atoms before the gas, 3×3 k-points and 510 eV", "whole_molecule": {"held_by": "1 bond between its S and the face's Ti", "shortest_distances_Å": {"its S to the face's Ti": 2.68}, "bader_charge_of_the_bound_molecule_e": -0.04, "binding_energy_eV": {"r²SCAN+rVV10": -1.06, "rev-vdW-DF2": -0.93, "optB88-vdW": -1.07, "spread": "0.14 eV (13%)"}, "vibrations": "calculated", "desorption": {"log10_prefactor_per_second_at_250_C": 17.6, "log10_rate_constant_per_second": {"r²SCAN+rVV10": [6.0, 8.3, 9.8], "rev-vdW-DF2": [7.6, 9.6, 10.8], "optB88-vdW": [5.9, 8.2, 9.7], "spread": [1.7, 1.4, 1.1]}}}, "fastest_reaction_by_r²SCAN+rVV10_at_250_C": {"equation": "BuSH → SBu* + H*, by S–H scission, with the H going to the face's N", "doubts": ["Some of these results are doubtful; see the notes after them."], "sort": "scission of its S–H bond at the face's N", "lengths_at_its_top_Å": {"S–H, parting": 1.55, "H–N, forming": 1.45}, "bader_charge_of_the_gas's_atoms_at_its_end_e": -0.27, "vibrations": "calculated and estimated", "log10_prefactor_per_second_at_250_C": 13.4, "notes_on_the_results": {"doubts": ["By r²SCAN+rVV10 at 250 °C its H could return within a second, so its rate holds only if that H is carried off."]}}, "other_reactions": [{"equation": "BuSH → SBu* + H*, by S–H scission, on the face's metal atoms"}, {"equation": "BuSH → SH* + C₄H₉*"}]}, "Si₃N₄": {"cell": "1.16 nm², 105 atoms before the gas, 1×1 k-points and 510 eV", "whole_molecule": {"held_by": "1 hydrogen bond between its H and the face's N and 1 hydrogen bond between its S and the face's H", "shortest_distances_Å": {"its H to the face's N": 2.03, "its S to the face's H": 2.5}, "bader_charge_of_the_bound_molecule_e": -0.04, "binding_energy_eV": {"r²SCAN+rVV10": -0.77, "rev-vdW-DF2": -0.71, "optB88-vdW": -0.87, "HSE06-D3(BJ)": -0.88, "ωB97M-V": -0.77, "spread": "0.17 eV (22%)"}, "vibrations": "calculated", "desorption": {"log10_prefactor_per_second_at_250_C": 17.4, "log10_rate_constant_per_second": {"r²SCAN+rVV10": [9.4, 10.9, 11.9], "rev-vdW-DF2": [10.1, 11.5, 12.4], "optB88-vdW": [8.2, 9.9, 11.1], "HSE06-D3(BJ)": [8.0, 9.8, 11.0], "ωB97M-V": [9.4, 10.9, 11.9], "spread": [2.1, 1.7, 1.4]}}}, "fastest_reaction_by_r²SCAN+rVV10_at_250_C": {"equation": "NH₂* + BuSH → SBu* + NH₃", "sort": "condensation of its S–H with the face's N–H group", "lengths_at_its_top_Å": {"S–H, parting": 2.42, "H–N, forming": 1.02, "Si–S, forming": 2.84}, "reaction_energy_with_the_by_product_in_the_gas_eV": {"r²SCAN+rVV10": -0.19, "rev-vdW-DF2": -0.22, "optB88-vdW": -0.29, "HSE06-D3(BJ)": -0.34, "ωB97M-V": -0.2, "spread": "0.15 eV (79%)"}, "the_same_with_the_product_settled_to_a_lower_form_which_the_rates_do_not_use_eV": {"r²SCAN+rVV10": -0.32, "rev-vdW-DF2": -0.33, "optB88-vdW": -0.42, "HSE06-D3(BJ)": -0.46, "ωB97M-V": -0.36, "spread": "0.14 eV (44%)"}, "desorption_barrier_of_the_by_product_eV": {"r²SCAN+rVV10": 0.54, "rev-vdW-DF2": 0.51, "optB88-vdW": 0.57, "HSE06-D3(BJ)": 0.56, "ωB97M-V": 0.55, "spread": "0.06 eV (11%)"}, "vibrations": "calculated", "log10_prefactor_per_second_at_250_C": 11.6}, "other_reactions": [{"equation": "BuSH → SBu* + H*, by S–H scission, opening one of the face's Si–N bonds", "notes_on_the_results": {"doubts": ["At 250 °C its product mostly falls back."]}}]}}, "inhibitor_layers": {"TiN(100)": {"form": "a layer of C₄H₉S from BuSH, held by S–Ti bonds (BuSH → C₄H₉S* + ½ H₂)", "doubts": ["Some of these results are doubtful; see the notes after them."], "molecules_in_the_cell": 10, "molecules_per_nm2": 5.6, "height_Å": 7.6, "bonds_to_the_face": {"S–Ti": {"for_each_molecule": 1.8, "mean_Å": 2.59}}, "share_of_the_face_hidden_from_above": 1.0, "widest_opening_from_above_Å": 0.1, "widest_opening_with_one_missing_Å": 0.3, "energy_of_adding_the_first_eV": {"r²SCAN+rVV10": -1.57, "rev-vdW-DF2": -1.33, "optB88-vdW": -1.49, "spread": "0.24 eV (15%)"}, "loss_by_heat": {"equation": "C₄H₉S* → C₄H₉* + S*", "doubts": ["Like thiolates on this face pass their alkyl to a neighbour's S, over far lower tops. No such path was calculated here, so the layer may go sooner than this.", "Some of these results are doubtful; see the notes after them."], "reaction_energy_eV": {"r²SCAN+rVV10": 2.25, "rev-vdW-DF2": 2.47, "optB88-vdW": 2.38, "spread": "0.22 eV (10%)"}, "vibrations": "calculated and estimated", "notes_on_the_results": {"doubts": ["By r²SCAN+rVV10 at 250 °C its product mostly falls back, so its rate of crossing is an upper limit on its decomposing by this path.", "A stretch of its way has no located saddle, and a higher one may lie there.", "In C₄H₉S* → C₄H₉* + S* nothing was followed to the gas. Its products lie where the path ended, which may be far above their lowest places. So the molecule may decompose nearly as fast as it crosses that top.", "The layer is crowded, in that its weakest molecule gains up to 0.6 eV less than a lone one in r²SCAN+rVV10. Any one molecule's loss can relieve that, so a fast loss may only thin the layer."]}}, "loss_by_H₂": {"equation": "C₄H₉S* + H₂ → BuSH + H* (one of its paths)", "doubts": ["Some of these results are doubtful; see the notes after them."], "vibrations": "calculated", "notes_on_the_results": {"doubts": ["A stretch of its way has no located saddle, and a higher one may lie there.", "This is of H₂'s binding. No bound state of the whole molecule was found.", "The layer is crowded, in that its weakest molecule gains up to 0.6 eV less than a lone one in r²SCAN+rVV10. Any one molecule's loss can relieve that, so a fast loss may only thin the layer."]}}, "notes_on_the_results": {"doubts": ["The program warned of the cell with 8 molecules (density in vacuum).", "The program warned of the cell with 10 molecules (density in vacuum).", "The program warned of the cell with 11 molecules (density in vacuum)."]}}, "Si₃N₄": {"height_Å": 4.0, "bonds_to_the_face": {"S–Si": {"for_each_molecule": 1.0, "mean_Å": 2.16}}, "share_of_the_face_hidden_from_above": 0.75, "widest_opening_with_one_missing_Å": 5.9, "face's_protons_left_in_the_cell": {"N–H": 9}, "energy_of_adding_the_first_eV": {"r²SCAN+rVV10": -0.42, "rev-vdW-DF2": -0.42, "optB88-vdW": -0.54, "HSE06-D3(BJ)": -0.61, "ωB97M-V": -0.45, "spread": "0.19 eV (45%)"}, "notes_on_the_results": {"doubts": ["By r²SCAN+rVV10 this form wouldn't be taken up in 100 s at 100 Pa and then stay for a second, between 100 and 300 °C, so the layer may not form."]}}}, "precursor_on_a_full_layer": {"TiN(100)": {"cell": "1.78 nm², with 300 atoms in the slab and its layer, 2×2 k-points and a cutoff of 510 eV", "not_searched": ["The clean face's reaction RuCp₂ → Ru(C₅H₅)* + C₅H₅* wasn't searched here."], "whole_molecule": {"held_by": "no bond or hydrogen bond, going by distances", "shortest_distances_Å": {"its Ru to an inhibitor's H": 3.16}, "height_of_its_Ru_above_the_undisturbed_layer's_highest_heavy_atom_Å": 3.6, "bader_charge_of_the_bound_molecule_e": 0.01, "binding_energy_eV": {"r²SCAN+rVV10": -0.46, "rev-vdW-DF2": -0.39, "optB88-vdW": -0.58, "spread": "0.19 eV (41%)"}, "vibrations": "estimated", "desorption": {"log10_prefactor_per_second_at_250_C": 16.3, "log10_rate_constant_per_second": {"r²SCAN+rVV10": [12.2, 13.0, "at once"], "rev-vdW-DF2": ["at once", "at once", "at once"], "optB88-vdW": [10.7, 11.8, 12.5]}}}, "notes_on_the_results": {"doubts": ["The search met a form of the layer that lies 0.61 eV below the one that it was given, and its energies count from that."]}}, "Si₃N₄": "It wasn't calculated, since this layer isn't shown to stay at any of these temperatures, by any of the methods."}, "precursor_on_a_layer_with_one_molecule_missing": {"TiN(100)": {"cell": "1.78 nm², with 286 atoms in the slab and its layer, 2×2 k-points and a cutoff of 510 eV", "not_searched": ["The clean face's reaction RuCp₂ → Ru(C₅H₅)* + C₅H₅* wasn't searched here."], "whole_molecule": {"held_by": "no bond or hydrogen bond, going by distances", "shortest_distances_Å": {"its H to an inhibitor's C": 2.72}, "height_of_its_Ru_above_the_undisturbed_layer's_highest_heavy_atom_Å": 2.8, "bader_charge_of_the_bound_molecule_e": 0.02, "binding_energy_eV": {"r²SCAN+rVV10": -0.54, "rev-vdW-DF2": -0.47, "optB88-vdW": -0.66, "spread": "0.19 eV (35%)"}, "vibrations": "estimated", "desorption": {"log10_prefactor_per_second_at_250_C": 16.3, "log10_rate_constant_per_second": {"r²SCAN+rVV10": [11.2, 12.2, 12.9], "rev-vdW-DF2": [12.1, 12.9, "at once"], "optB88-vdW": [9.7, 11.0, 11.8], "spread": [2.4, 1.9, null]}}}, "other_reactions": [{"equation": "RuCp₂ → C₁₀H₉Ru* + H*, by C–H scission, with the H going to the face's N", "doubts": ["Its way in between the inhibitors wasn't followed all the way from the gas, and may have a higher point.", "Some of these results are doubtful; see the notes after them."], "r²SCAN+rVV10": {"reaction_energy_eV": 2.4}, "notes_on_the_results": {"doubts": ["At 250 °C its product mostly falls back.", "Its saddle wasn't followed down to the reactants and the products.", "The search met a form of the layer that lies 0.19 eV below the one that it was given, and its energies count from that.", "Other bonds changed too, or an inhibitor was pushed up, and the energies include that."]}}], "notes_on_the_results": {"doubts": ["The search met a form of the layer that lies 0.19 eV below the one that it was given, and its energies count from that."]}}, "Si₃N₄": "It wasn't calculated, since this layer isn't shown to stay at any of these temperatures, by any of the methods."}, "comparison": {"about": "These are calculated steps on ideal slabs, and no forecast of whether or where a film grows, even where the methods agree. A rule that we built on such steps called 22 of 50 published cases of selective deposition rightly (44%), where always saying “no selectivity” gets 25. What follows comes from the same states as the rates above. The precursor's uptake is how often an empty site gains it for at least a second. Where the bound molecule stays that long, every collision is assumed to count, less any that a calculated saddle before that state turns back. Otherwise it's the collisions times the chance of its likeliest reaction that leaves its central atom there. It has a range where a product can fall back or carry that atom off, or where the whole molecule, if it ignored its neighbours, would fill most sites but leaves within a second, as the further step that uses that state up takes a second or no time. Where r²SCAN+rVV10 has a by-product leave within that second, its calculated exit is the further step, and gives no range. By our own criterion the inhibitor stays where a lone molecule takes the layer's form within 100 s at 100 Pa, and then can't return to the gas within a second. A form that loses an H to a metal, or an acidic one to a bare metallic nitride's N or a metal's adsorbed O (whose hop to the metal is assumed), stays instead unless it's over 0.2 eV uphill in free energy, with that H adsorbed or gone as H₂ at 0.1 Pa, and always where we lack the H's energy. The layer is then taken to be complete, unless heat removes one of its molecules, or takes one over the top of a scission on a metal (other than a β hydrogen's), within a second, which may only thin it, and the precursor then has no rate. Nor has it where a form that wouldn't last crosses such a top, or loses one of two fragments other than H, sooner than it returns to the gas. Otherwise, where no form stays the surface is taken to be clean, though a few molecules may still break there, and where only another form does, whose layer wasn't calculated, the precursor has no rate. A layer is full by our own cut-off on what a further molecule gains, and a missing molecule's site is as it was before the inhibitor came. Further bonds, cross-links and reactions of a molecule's leftover ligands are left out, and only a few sorts of loss were searched. A form that has given off a by-product is assumed not to return, though on a hydroxylated oxide it might, by taking a neighbouring OH's proton.", "the_inhibitor's_fate": {"TiN(100)": {"note": "These leave out a possible way of decomposing, which wasn't searched.", "r²SCAN+rVV10": ["stays", "stays", "stays"], "rev-vdW-DF2": ["stays", "stays", "stays"], "optB88-vdW": ["stays", "stays", "stays"]}, "Si₃N₄": {"r²SCAN+rVV10": ["reacts too slowly to stay", "reacts too slowly to stay", "reacts too slowly to stay"], "rev-vdW-DF2": ["reacts too slowly to stay", "reacts too slowly to stay", "reacts too slowly to stay"], "optB88-vdW": ["reacts too slowly to stay", "reacts too slowly to stay", "reacts too slowly to stay"], "HSE06-D3(BJ)": ["reacts too slowly to stay", "reacts too slowly to stay", "reacts too slowly to stay"], "ωB97M-V": ["reacts too slowly to stay", "reacts too slowly to stay", "reacts too slowly to stay"]}}, "log10_of_the_precursor's_uptake_on_TiN(100)_over_that_on_Si₃N₄": {"without the inhibitor": {"r²SCAN+rVV10": ["13.5 to 19.5", "11.1 to 16.0", "9.5 to 13.6"], "rev-vdW-DF2": ["12.0 to 16.9", "9.9 to 13.9", "8.4 to 11.8"], "optB88-vdW": ["10.8 to 15.2", "9.0 to 12.5", "7.7 to 10.7"], "spread": [4.3, 3.5, 2.9]}}, "at_250_C": {"the inhibitor": "By r²SCAN+rVV10, on TiN(100) the inhibitor stays, and on Si₃N₄ it reacts too slowly to stay. On TiN(100) the layer's form lasts only if the H that it loses is carried off. On TiN(100) the layer may decompose far sooner than calculated, by a scission that wasn't searched. On Si₃N₄ the inhibitor would react in about 10^4.7 s, so a longer dose or a slightly lower barrier would leave some of it.", "without the inhibitor": "By r²SCAN+rVV10, on TiN(100) the precursor is taken up by reacting (RuCp₂ → C₁₀H₉Ru* + H*, by C–H scission, on the face's metal atoms), at about 10^-6 s⁻¹, or at about 10^-1 s⁻¹ if the product of another path (RuCp₂ → C₁₀H₉Ru* + H*, by C–H scission, with the H going to the face's N), which can fall back, is used up at once. On TiN(100) that holds only if the H that it loses doesn't return. On Si₃N₄ the precursor is taken up by reacting (N–H* + RuCp₂ → N–Ru(C₅H₅)* + CpH), at under 10^-10 s⁻¹. Its calculated uptake is at least tenfold faster on TiN(100) by all 3 methods."}}, "run_times": {"about": "Measured hours of all the calculations that this pair draws on, most of which other records share. A card is a GPU.", "programs": ["dft", "dft", "PET-MAD-S 1.6.0", "simple-dftd3 1.7"], "r²SCAN+rVV10": {"core_hours": 1997.15, "card_hours": 0.4}, "rev-vdW-DF2": {"core_hours": 179.77}, "optB88-vdW": {"core_hours": 239.24}, "HSE06-D3(BJ)": {"core_hours": 0.35, "card_hours": 0.12}, "ωB97M-V": {"core_hours": 0.97, "card_hours": 0.22}, "searches, and other runs": {"core_hours": 1093.85, "card_hours": 0.27}}}